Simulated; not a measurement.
{"formula": "Mg17Al12", "space_group": "I-43m", "property": "dilute substitutional solute", "of": {"solute": "Sc"}, "method": {"name": "r²SCAN supercell, relaxed in a fixed cell and corrected for its strain", "program": "dft", "known_error": "In pure non-magnetic metals, plain r²SCAN missed 22 measured heats of solution by 0.13 eV on average and up to 0.5, 32 changes of volume by 0.6 Å³ and up to 3.8, with transition metals' the worst, and 18 bindings with a vacancy by 0.07 eV and up to 0.2, and all three heats at saturation were 0.3 to 0.7 eV too high; no compound was checked."}, "notes": ["One atom of Sc took the place of one of Mg or Al in a supercell of 58 atoms that repeats every 10.5 Å, and the atoms were relaxed in the fixed cell. Each of four unlike sites was calculated.", "An element's sites are numbered in the order in which the structure lists them."], "values": {"replaces": "Mg", "site": ["Mg", "2a", 0, 0, 0], "heat_of_solution_from_its_element_eV": -1.39, "chemical_potential_of_the_replaced_atom_for_that_heat_from_its_element_eV": -0.03, "heat_of_solution_at_saturation_eV": 0.52, "change_of_volume_Å3_per_solute_atom": -3.8}, "structure": {"cell": {"a": 10.459}, "sites": [["Mg", "2a", 0, 0, 0], ["Mg", "8c", 0.1726, 0.1726, 0.1726], ["Mg", "24g", 0.1432, 0.1432, 0.4592], ["Al", "24g", 0.0907, 0.0907, 0.7237]], "relaxed_in": "r²SCAN", "starting_structure": "a calculated one from the Materials Project"}, "ground_state": {"method": "r²SCAN", "program": "dft", "energy_above_hull_meV_per_atom": 1, "magnetic_order": "none"}, "notes_on_the_results": {"notes": ["Its heat of solution on Mg1 is −1.39 eV, counted from hcp Sc (space group P6_3/mmc, ferromagnetic in r²SCAN, unlike the real metal; the moments lower that metal by about 40 meV per Sc atom), so dissolving it gives off heat. That is for the growth of the host that favours the solute most, with a chemical potential, counted from the element at 0 K, of −0.03 eV for Mg, in equilibrium with solid MgAl₂ from the Materials Project and solid Mg₃Al₂ from OQMD. The heat would be −1.10 eV on Mg2, −0.69 eV on Mg3 and 0.17 eV on Al, in the growth that favours each. At saturation the heat on Mg1 is 0.52 eV, with chemical potentials, counted from the elements at 0 K, of −1.91 eV for Sc and −0.03 eV for Mg, in equilibrium with solid MgAl₂ from the Materials Project, solid Mg₃Al₂ from OQMD and solid ScAl₃ from the Materials Project. That heat depends on how stable solid Mg₃Al₂ really is, for which only a predicted structure was used. The higher the heat at saturation, the less dissolves.", "With the Sc on Mg1, relaxing moves the nearest atoms: 4 Mg by 0.04 Å outwards; 12 Al by 0.02 Å inwards. The Sc stays on the site, and as nearest neighbours has 4 Mg at 3.16 Å and 12 Al at 3.17 Å. By the cell's stress and the host's bulk modulus, each atom of Sc would shrink the crystal by 3.8 Å³, or 19% of a mean atom's volume. The Sc has next to no moment.", "On Mg2 the Sc would change the volume by −2.6 Å³, and has 7 Mg at 3.02 to 3.49 Å and 9 Al at 3.14 to 3.30 Å. On Mg3 it would change the volume by +2.0 Å³, and has 5 Al at 2.88 to 3.05 Å and 7 Mg at 3.04 to 3.17 Å. On Al it would change the volume by +12.1 Å³, and has 3 Al at 2.79 Å and 8 Mg at 2.95 to 3.19 Å.", "No site between the atoms was calculated. Each cell was relaxed again after the Sc had been pushed 0.3 Å off its place, so that no symmetry could hold it. That gained no more than 0.02 eV. A lower form may still have been missed. Zero-point motion and the entropy of vibrations are left out."]}, "run_times": {"this_property": ["Choice of a supercell: 2 s on 16 vCPUs (AMD EPYC).", "r²SCAN single point, 11 runs: from 13 s (29 atoms, 256 k-points) to 1.8 min (58 atoms, 128 k-points) on 16 vCPUs (AMD EPYC), summing to 9.2 min.", "r²SCAN relaxation in a fixed cell, 12 runs (58 atoms, 3×3×3 k-mesh): from 16 s (3 steps) to 86 s (5 steps) on 16 vCPUs (AMD EPYC), summing to 9.3 min.", "Together these used 5.0 vCPU-hours.", "Its runs, timed or not, include those on the perfect crystal, but not any shared ones behind its elements' energies and its competing phases."]}}